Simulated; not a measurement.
{"what": "Modifying a surface, as before an etch: added O, on bare diamond(100), with symmetric dimers (2×1)", "coverage": "4 O atoms in the cell, which is 4.0 per nm², or 1/4 for each (1×1) cell of the unreconstructed face", "series": "The coverage changes, through 1, 4, 8, 16 and 24 in the cell.", "method": "Plane-wave PAW DFT in our DFT code, with a smooth cutoff centred on 570 eV, a Γ-centred 3×3 mesh, a dipole correction, and Gaussian smearing of 0.02 eV, extrapolated to zero. Slabs and gases were relaxed in r²SCAN+rVV10. RPBE, rev-vdW-DF2 and HSE06 are single points on the r²SCAN+rVV10 structures and lattice, and of those only rev-vdW-DF2 has dispersion. The cell keeps the untreated lattice, so a modified layer can be strained. Energies have no zero-point, thermal or spin–orbit terms, and none is a barrier. Each slab's energy had a search for lower electronic states, spin-polarised ones included (a lighter one in HSE06). Each gas is the lowest of a few shapes, in each functional's own lowest spin, which needn't be the measured ground state.", "starting_surface": "C₁₂₈H₁₆, over 101.2 Å². The slab was cut from the bulk crystal, with 8 atomic layers and a back of H-ended dimers. The lowest 3 layers and their H are held. In r²SCAN+rVV10 this slab is slightly lower with weak magnetic moments, which may be an artefact of the functional.", "search": "Basin hopping with short anneals, on the learned potentials PET-MAD-XS and PET-MAD-S (1.6), which have no spin, tried 6,263 structures, with the added atoms on the surface, in its bonds and beneath it. From the lowest, 200 more were tried on another learned potential. The lowest structures at a neighbouring coverage (after a further search) were also tried here, first on a learned potential. The surface's own atoms could move, but none was added or lost. A structure didn't count if a molecule had come off, if two like added atoms had bonded, if one lay among the held atoms, or if it stood over 6 Å above the starting top. DFT calculated 10 of them and relaxed 6, with PET-MAD-S choosing the optimiser's steps. The lowest in this cell needn't be the real surface's form, nor one that it can reach.", "known_errors": "This kind's check against measurements passed for structures, and missed for energies and levels. In r²SCAN+rVV10, 25 bond lengths of adatoms on metals, Si and Ge were off by a mean 1.3% (0.03 Å), and the commonest site was right in all 30 layers, though for I on Ni(100) the lowest structure was a rebuilt one, and not the measured overlayer. It overbound H, O, Cl and I on metals by a mean 12% of the bond to the free atom (0.41 eV in 14 cases, against a mark of 8%), and by 28% in the four with a halogen. On those 14, rev-vdW-DF2 erred by 12% and RPBE by 5%. They take the lowest calculated coverage, which can be below the measured one. In r²SCAN+rVV10, eight changes of a work function, ionisation energy or electron affinity were off by a mean 38% (0.51 eV, against a mark of 25%), and 11 of 12 measured signs were right. The largest error was 87% (2.6 eV), for O on diamond, where the search found a rebuilt layer that the real surface needn't have. No binding energy was checked on a semiconductor. Against nine measured enthalpies of reactions among main-group gases, the bare electronic energies were off by a mean 2% (0.16 eV) in r²SCAN+rVV10, 8% in RPBE, 5% in rev-vdW-DF2 and 2% in HSE06. Against four of tungsten's fluorides, which also lack spin–orbit coupling, r²SCAN+rVV10 overbound by a mean 7% (0.9 eV). Removal energies haven't been checked against measurements, and aren't etch rates. They can jump by several eV between coverages, with how well the hole heals. Of about 1,600 whose remaining atoms another calculation also reached, a fifth were over 10% lower with the rest in its lowest known form. RPBE's removal energies can be far below the others'. In one test each on Si, TiN and HfO₂, relaxing the slabs in RPBE at its own volume raised them by 1, 5 and 19% (up to 0.65 eV), which closed under a fifth of that difference. A second search, twice as hard and from another seed, ended over 0.05 eV a cell above or below the first in 3 of 78 plain overlayers, and in 33 of 76 rebuilt layers. Those 33 differed by a median 3% of the mean reaction energy (0.04 eV), and four by over 10%. On the same structures and one k-point, VASP differed from our DFT code by a mean 0.7% in both 173 reaction energies (0.01 eV) and 100 removal energies (0.03 eV). Lower structures can still have been missed. A rebuilt layer's shift of levels depends on the structure that its search ended in, which all the methods share. In 76 such layers a second search moved it by a mean 22% (0.24 eV) in r²SCAN+rVV10, and by up to 2 eV, with a change of sign. It moved 78 plain overlayers' shifts by a mean 4%, and seven of those by 0.05 to 0.5 eV.", "doubts": ["Some of these results are doubtful; see the notes after them."], "lowest_structure_in_r²SCAN+rVV10": "Back bonds broken in the cell: 3. Added atoms that lie beneath a neighbour: 0. Atoms other than H, N, O, S and halogens that lie over 1.2 Å from the starting places that they best match: 1 C (up to 4.0 Å; 1 lifted by over 1.5 Å, and at most 1.6). New bonds among the surface's own atoms: 1 C–C.", "reaction_energies_eV (negative is downhill)": [{"reaction": "1/2 O₂(g) → O(surface)", "mean_from_the_starting_surface": {"r²SCAN+rVV10": -2.91, "RPBE": -2.56, "rev-vdW-DF2": -2.86, "HSE06": -2.83}, "methods_on_its_sign": "they agree", "mean_from_1_to_4_in_the_cell": {"r²SCAN+rVV10": -3.13, "RPBE": -2.78, "rev-vdW-DF2": -3.08, "HSE06": -3.02}}, {"reaction": "O(g) → O(surface)", "mean_from_the_starting_surface": {"r²SCAN+rVV10": -5.74, "RPBE": -5.45, "rev-vdW-DF2": -5.94, "HSE06": -5.54}, "methods_on_its_sign": "they agree"}, {"reaction": "H₂O(g) → O(surface) + H₂(g)", "mean_from_the_starting_surface": {"r²SCAN+rVV10": -0.43, "RPBE": -0.2, "rev-vdW-DF2": -0.43, "HSE06": -0.22}, "methods_on_its_sign": "they agree"}], "taking_off_an_atom": {"about": "The energy to take one atom of the surface into the gas, alone or with ligands from within 5 Å. PET-MAD-S ranked up to 12 unlike atoms that have enough within that reach, mostly with only their own and the nearest others, and DFT relaxed what the easiest of those left behind. That had no further search, so each value is an upper bound on its reaction's energy in this cell. A lone atom was taken from a modified site. Bonds and moves are net changes, since a like atom can drop into the hole. Only these products were tried.", "from_this_surface": [{"leaves_as": "CO(g)", "its_unpaired_electrons_in_r²SCAN+rVV10": 0, "energy_eV": {"r²SCAN+rVV10": 2.49, "RPBE": 1.93, "rev-vdW-DF2": 2.41, "HSE06": 2.32}, "methods_on_the_sign": "they agree", "bonds_cut": {"C–C": 1, "C–O": 1}, "net_bonds_gained_by_the_rest": {"C–O": 1}, "its_ligands": "It had 1 of its 1 ligand already.", "atoms_tried": 12, "largest_move_of_the_rest_Å": 0.82, "doubts": ["Some of these results are doubtful; see the notes after them."], "notes_on_the_results": {"doubts": ["In r²SCAN+rVV10 the program warned of: unconfirmed state.", "In RPBE the program warned of: unconfirmed state.", "In rev-vdW-DF2 the program warned of: unconfirmed state."]}}, {"leaves_as": "CO₂(g)", "its_unpaired_electrons_in_r²SCAN+rVV10": 0, "energy_eV": {"r²SCAN+rVV10": 1.55, "RPBE": 0.79, "rev-vdW-DF2": 1.44, "HSE06": 1.43}, "methods_on_the_sign": "they agree", "bonds_cut": {"C–C": 1, "C–O": 1}, "its_ligands": "It had 2 of its 2 ligands already.", "atoms_tried": 12, "largest_move_of_the_rest_Å": 0.13, "doubts": ["Some of these results are doubtful; see the notes after them."], "notes_on_the_results": {"doubts": ["In r²SCAN+rVV10 the program warned of: unconfirmed state.", "In RPBE the program warned of: unconfirmed state.", "In rev-vdW-DF2 the program warned of: unconfirmed state."]}}], "from_the_starting_surface": [{"leaves_as": "C(g)", "its_unpaired_electrons_in_r²SCAN+rVV10": 2, "energy_eV": {"r²SCAN+rVV10": 9.87, "RPBE": 9.75, "rev-vdW-DF2": 10.45, "HSE06": 10.34}, "methods_on_the_sign": "they agree", "bonds_cut": {"C–C": 3}, "atoms_tried": 3, "largest_move_of_the_rest_Å": 0.55, "doubts": ["Some of these results are doubtful; see the notes after them."], "notes_on_the_results": {"doubts": ["In r²SCAN+rVV10 the program warned of: unconfirmed state.", "In RPBE the program warned of: unconfirmed state.", "In rev-vdW-DF2 the program warned of: unconfirmed state."]}}]}, "the_modified_layer": {"about": "All in r²SCAN+rVV10, as means over each group. For the surface's own atoms, two numbers are the values before and after the modification. Bonds are judged by distance. A back bond joins two of the starting surface's atoms, other than H and terminal groups, and counts as broken once it's 25% longer or another atom has gone into it. ICOHP (more negative for a stronger covalent bond, and not a bond energy) and the bond order ICOBI come from our DFT code's own, still provisional projection, and compare only between bonds of the same elements. Bader's charges are left out where their basins are in doubt. Löwdin's depend on the projection, and show only trends.", "added_atoms": [{"atoms": "2 O, bonded to 2 C", "height_over_those_Å": 0.75, "Bader_charge_e": -1.0, "Löwdin_charge_e": -0.31, "O–C": {"length_Å": 1.432, "range_Å": [1.39, 1.45], "ICOHP_eV": -11.48, "ICOBI": 0.94}}, {"atoms": "2 O, bonded to 1 C", "height_over_those_Å": 1.07, "Bader_charge_e": -1.15, "Löwdin_charge_e": -0.3, "O–C": {"length_Å": 1.189, "ICOHP_eV": -22.55, "ICOBI": 1.88}}], "lowest_and_highest_added_atom_over_the_starting_top_Å": [0.09, 2.54], "mean_distance_to_the_nearest_like_added_atom_Å": {"O": 2.59}, "the_surface's_atoms": [{"atoms": "4 C, bonded to 1 O of the added atoms", "rise_Å": 0.04, "Bader_charge_e": [0.0, 0.63], "change_of_Löwdin_charge_e": 0.26, "size_of_the_Hirshfeld_moment_μB": [0.13, 0.01], "back_bonds_an_atom": {"before": 3.5, "kept": 2.8, "broken": 0.8}, "kept_back_bonds": {"to": "C", "length_Å": [1.518, 1.536], "ICOHP_eV": [-11.31, -10.75], "ICOBI": [1.015, 0.938]}}, {"atoms": "1 lifted C, bonded to 2 O of the added atoms", "rise_Å": 1.58, "Bader_charge_e": [-0.04, 1.66], "change_of_Löwdin_charge_e": 0.6, "size_of_the_Hirshfeld_moment_μB": [0.26, 0], "back_bonds_an_atom": {"before": 3.0, "kept": 0.0, "broken": 3.0, "new": {"C": 1.0}}}], "broken_back_bonds_in_the_cell": 3, "the_cell's_net_and_summed_absolute_moments_μB": {"before": [0.0, 4.2], "after": [0.0, 2.9]}}, "levels_eV": {"about": "The edges are the highest filled and lowest empty levels on the mesh, from the vacuum over the top face. The whole slab's are often states of its untreated back. They are a thin slab's, which may be surface states, and aren't the bulk's ionisation energy or electron affinity.", "edges": {"r²SCAN+rVV10": {"before": {"whole_slab": [-5.97, -4.09]}, "after": {"whole_slab": [-7.03, -5.1]}}, "HSE06": {"before": {"whole_slab": [-6.35, -3.8]}, "after": {"whole_slab": [-7.45, -4.75]}}}, "rise_of_the_vacuum_level_over_the_held_atoms'_potential": {"r²SCAN+rVV10": 1.03, "RPBE": 0.95, "rev-vdW-DF2": 0.94, "HSE06": 1.06}}, "other_structures": {"others_that_r²SCAN+rVV10_relaxed_to_within_0.01_to_0.2_eV_a_cell": 4, "some_with_other_sites_or_bonds (which needn't be the next lowest)": [{"r²SCAN+rVV10_energy_above_this_one_eV_a_cell": 0.14, "added_atoms": "4 O bonded to 2 C. Broken bonds of the surface's own: 2."}]}, "structure": {"about": "Relaxed in r²SCAN+rVV10, in Cartesian Å, and without its 64 deepest atoms.", "cell": [[10.062, 0.0, 0.0], [0.0, 10.062, 0.0], [0.0, 0.0, 27.0]], "added": ["O 7.55 1.22 11.57", "O 7.55 3.29 10.55", "O 7.55 6.04 10.35", "O 7.55 8.76 9.12"], "others": ["C 7.55 1.90 10.61", "C 7.55 6.30 9.18", "C 7.55 3.30 9.10", "C 7.55 1.73 9.08", "C 2.52 8.27 9.04", "C 2.52 3.23 9.03", "C 5.08 8.27 9.03", "C 10.01 8.27 9.03", "C 2.52 6.88 9.02", "C 10.05 3.22 9.02", "C 5.04 3.22 9.02", "C 2.52 1.84 9.01", "C 10.03 6.89 9.00", "C 5.06 6.89 9.00", "C 10.06 1.83 9.00", "C 5.04 1.83 9.00", "C 3.79 8.75 8.36", "C 1.24 8.75 8.36", "C 3.77 3.71 8.35", "C 1.26 3.71 8.35", "C 3.78 6.41 8.34", "C 1.25 6.41 8.34", "C 6.29 3.71 8.34", "C 8.80 3.71 8.34", "C 1.26 1.37 8.32", "C 3.77 1.37 8.32", "C 6.30 6.37 8.32", "C 8.79 6.37 8.32", "C 6.34 8.77 8.32", "C 8.75 8.77 8.32", "C 6.29 1.36 8.30", "C 8.80 1.36 8.30", "C 1.26 5.05 7.54", "C 3.78 5.05 7.54", "C 3.78 0.01 7.54", "C 1.25 0.01 7.54", "C 6.28 5.03 7.50", "C 8.82 5.03 7.50", "C 6.28 0.02 7.50", "C 8.81 0.02 7.50", "C 6.35 7.59 7.33", "C 8.74 7.59 7.33", "C 3.78 7.60 7.29", "C 1.25 7.60 7.29", "C 6.31 2.56 7.29", "C 8.78 2.56 7.29", "C 1.26 2.57 7.28", "C 3.77 2.57 7.28", "C 2.52 5.05 6.60", "C 2.52 0.01 6.60", "C 5.03 5.04 6.59", "C 0.01 5.04 6.59", "C 5.03 0.01 6.58", "C 0.00 0.01 6.58", "C 7.55 5.04 6.58", "C 7.55 0.02 6.57", "C 5.05 7.59 6.47", "C 10.04 7.59 6.47", "C 2.52 7.60 6.45", "C 5.04 2.56 6.45", "C 10.06 2.56 6.45", "C 2.52 2.56 6.44", "C 7.55 7.59 6.44", "C 7.55 2.56 6.43", "C 5.04 6.29 5.69", "C 10.06 6.29 5.69", "C 2.52 6.29 5.69", "C 2.52 1.26 5.68", "C 5.03 1.26 5.68", "C 0.00 1.26 5.68", "C 7.55 6.29 5.68", "C 7.55 1.26 5.67", "C 5.04 8.85 5.57", "C 10.06 8.85 5.57", "C 2.52 8.85 5.57", "C 2.52 3.82 5.57", "C 5.03 3.82 5.57", "C 0.00 3.82 5.57", "C 7.55 8.85 5.56", "C 7.55 3.82 5.56"]}, "notes_on_the_results": {"doubts": ["In r²SCAN+rVV10 the program warned of: unconfirmed state.", "In RPBE the program warned of: unconfirmed state.", "In rev-vdW-DF2 the program warned of: unconfirmed state."]}, "run_times": ["r²SCAN+rVV10 relaxation of the starting surface in our DFT code, with other functionals' single points (144 atoms): 2,129 s on 16 vCPUs (AMD EPYC).", "r²SCAN+rVV10 relaxations of a gas in our DFT code, with other functionals' single points, 7 runs (1 to 3 atoms): 29 to 800 s each on 8 vCPUs (AMD EPYC).", "relaxations with the treatment undone, on the learned potential PET-MAD-S (1.6): 31 s on 16 vCPUs (Intel Xeon 6975P-C).", "r²SCAN+rVV10 relaxations of the surfaces that products leave behind, in our DFT code, with other functionals' single points, 2 runs (143 to 145 atoms): 2,890 to 5,372 s each on 16 vCPUs (AMD EPYC).", "HSE06 single points in our DFT code, from r²SCAN+rVV10's states (143 atoms): 88 s on one H200.", "basin hopping on the learned potentials PET-MAD-XS and PET-MAD-S (1.6), 3 runs (148 atoms): 1,474 to 1,939 s each on 16 vCPUs (AMD EPYC, Intel Xeon).", "random changes to structures, with no calculation: 18 s on 4 vCPUs (AMD EPYC).", "relaxations with a learned potential, and not DFT, 2 runs (148 atoms): 2 to 33 s each on one shared H100.", "r²SCAN+rVV10 relaxations of a coverage's candidates in our DFT code, with other functionals' single points (148 atoms): 5,974 s on 16 vCPUs (AMD EPYC).", "HSE06 single points in our DFT code, from r²SCAN+rVV10's states (148 atoms): 178 s on one H100."]}